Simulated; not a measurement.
{"what": "The least recoil energy that knocks F off a surface, as in sputtering and in the ion step of plasma atomic layer etching", "surface": "fluorinated monoclinic HfO₂(001), with 7.6 bridging F per nm², then modified (O replaced by 2 F: 6 in the cell, or 5.7 per nm²)", "kick": "It's given to the F atom, along the outward normal.", "series": "Other records change the material, its ending, the modifier, its coverage, the kicked atoms or the angle.", "method": "Born–Oppenheimer molecular dynamics in plane-wave PAW DFT, with r²SCAN in VASP, a cutoff of 400 eV and no dipole correction. It has Γ alone, Gaussian smearing of 0.08 eV, whose free energy it follows, and the PAW files F, Hf_pv and O.", "search": "The kicked atoms are given one common velocity, and the rest start still, at 0 K. Velocity Verlet moves them on VASP's forces, with no thermostat and a time step that keeps each move under about 0.1 Å. As bonds stretch, the electrons are solved again from spin-polarised starts, and a lower state is taken. A trial near the threshold then goes back to about where that state became the lower. The energy that it still gains is added to the outward motion of the kicked atoms and their ligands. A trial ends once the leading atom has turned back, or has come clear, with whatever it carries, by 2.5 Å more than the covalent radii's sum and at least 4 Å, or by 0.8 Å less once it's over the whole slab and pulled by under 0.2 eV/Å. One that does neither in 1.6 ps or 700 steps, or that nears the slab's next image, counts as not leaving. One that is clear counts as leaving if it has energy to spare. That is its kinetic energy along the normal, less the binding that remains and the numerical drift of the total energy, of which a hot molecule, or one with atoms that weren't kicked, is charged only its rise's share. The binding comes from the slab and the fragment calculated apart, each neutral and as it stands. Kicks are tried until one that takes it off and one that doesn't lie within 6%. That assumes that a stronger kick never does less, which can fail where the atom runs into others or can take them with it. Where that seemed likely, a weaker kick was tried too.", "limits": "This is one site and one direction, and counts only the first flight. What leaves is taken to be neutral, and the electrons stay in their lowest state that was found. Their total spin is free to change, which a real flight may be too quick for, and would then cost more. There are no vibrations, which would spread the threshold, and no spin–orbit coupling, which would lower it for a heavy open-shell atom. It isn't the ion energy at which sputtering begins, since an ion passes on only part of its energy, and that has to be turned outwards.", "check_against_measurements": "Three thresholds in r²SCAN were checked against electron-beam damage. A threshold's largest part is the energy to free an atom, which was checked by 24 elements' cohesive energies, without zero-point or spin–orbit terms. In r²SCAN those are a mean of 0.36 eV (6%) off, and the differences between elements 0.51 eV (25%), of which 94% have the right sign. The three thresholds meet the marks that were set beforehand, and those differences miss theirs, of 20%. Neither check has a surface of this sort, so it's unchecked.", "slab": "Hf₃₂F₂₈O₅₀, over 106 Å². The slab was cut from the bulk crystal, with 4 trilayers, of which the lowest is held. Water was split on it, at places that were sought with the learned potential PET-MAD and ranked in r²SCAN+rVV10, and each OH was then replaced by F. Its back has the same ending, which is held too. Of the surface before its modification: A form in which half of the F have changed places with O is lower by about 0.01 eV for each F. The modified layer is the lowest, in r²SCAN+rVV10 in our DFT code, of those that learned potentials proposed after 15,111 trial structures. A plasma leaves a layer that is less ordered, and often thicker. A search found a rearranged form of the unmodified surface that r²SCAN+rVV10 puts 0.20 eV a cell lower, which wasn't used. Its lattice is r²SCAN+rVV10's, from our DFT code. Its free atoms were relaxed in r²SCAN in VASP, to a largest force of 0.04 eV/Å.", "threshold_in_r²SCAN": {"eV": 16.3, "between_eV": [15.75, 16.62], "found": "where the spare energy vanishes, by interpolation", "the_F_leaves_just_above_it_as": "F", "ratio_to_the_frozen_removal_energy": 2.2, "note": "After a kick of 15.75 eV, F comes clear, but too slowly along the normal to get away. It then still has 1.2 eV of sideways motion, and wasn't followed further, so it might bounce off, and a kick under this threshold remove it in the end."}, "the_kicked_atoms": {"about": "In r²SCAN, before the kick. Bonds are judged by distance, up to 1.25 times the covalent radii's sum, but none is counted between a compound's cations, and only one for an H on a non-metal. Bader's charges scatter by about 0.1 e between like atoms.", "kicked_mass_Da": 19.0, "depth_of_the_F_under_the_highest_atom_Å": 2.37, "bonds_to_the_rest_Å": {"F–Hf": [2.16, 2.26, 2.3]}, "in_the_way": "Going straight, a kicked F would pass 1.24 Å from F 98. They're 2.63 Å apart at rest, and their covalent radii sum to 1.14.", "Bader_charges_e": {"the_kicked_F": -0.78, "mean_of_the_atoms_that_hold_it": {"Hf": 2.72}}, "the_slab's_gap_on_these_k_points_eV": 4.72}, "frozen_removal_energy": {"about": "The energy to take the kicked atoms far away with every atom frozen, theirs and the slab's, as single points on the r²SCAN structure. The slab and the free atoms are each neutral, and each the lowest that a few starting spins led to. The other methods start from r²SCAN's electronic states, and only rVV10 has long-range dispersion. Nothing relaxes, so it's more than a desorption energy.", "eV": {"r²SCAN": 7.38, "r²SCAN+rVV10": 7.5, "PBEsol": 7.5, "RPBE": 6.57, "HSE06": 7.05}, "the_methods": "agree that it costs energy", "spread_eV": 0.94, "spread_%_of_r²SCAN's": 12.7, "moments_in_r²SCAN_μB": {"free F": 1, "the slab that is left": 1.0}}, "trials_in_r²SCAN": [{"kick_eV": 10.64, "outcome": "the F turned back", "after_fs": 68, "steps_calculated": 42, "highest_rise_Å": 2.52, "drift_of_the_total_energy_%_of_the_kick": 2.0}, {"kick_eV": 13.3, "outcome": "the F turned back", "after_fs": 92, "steps_calculated": 57, "highest_rise_Å": 3.3, "drift_of_the_total_energy_%_of_the_kick": 1.8}, {"kick_eV": 15.75, "outcome": "F comes clear, but would fall back", "after_fs": 90, "steps_calculated": 68, "highest_rise_Å": 4.86, "kinetic_energy_along_the_normal_eV": 0.77, "binding_that_remains_eV": 0.99, "spare_eV": -0.38, "gained_by_changes_of_spin_state_eV": 0.03, "drift_of_the_total_energy_%_of_the_kick": 1.0}, {"kick_eV": 16.62, "outcome": "F leaves", "after_fs": 76, "steps_calculated": 65, "highest_rise_Å": 4.84, "kinetic_energy_along_the_normal_eV": 1.48, "binding_that_remains_eV": 1.01, "spare_eV": 0.25, "gained_by_changes_of_spin_state_eV": 0.03, "drift_of_the_total_energy_%_of_the_kick": 1.3}], "the_slowest_flight_that_left": {"about": "In r²SCAN, after the kick of 16.62 eV. The rise, the kinetic energy and the pull are along the normal, for the centre of mass of the kicked atoms with any ligands that hung on them, less any that have broken away. Their moment is that within the PAW spheres, which hold only part of it.", "columns": ["fs", "rise_Å", "kinetic_energy_eV", "the_cell's_potential_energy_eV", "pull_back_eV_per_Å", "moment_μB"], "rows": [[4.18, 0.54, 15.91, 0.73, 2.71, 0.0], [8.55, 1.08, 13.29, 3.18, 7.42, 0.0], [12.65, 1.51, 9.32, 5.81, 9.57, 0.0], [18.45, 2.01, 5.74, 5.49, 4.6, 0.0], [25.92, 2.53, 4.02, 6.12, 2.59, 0.0], [34.25, 3.02, 2.91, 7.87, 1.95, 0.0], [44.93, 3.56, 2.17, 9.6, 1.05, 0.36], [55.16, 4.01, 1.78, 10.45, 0.67, 0.42], [67.64, 4.52, 1.56, 10.4, 0.34, 0.43]], "hardest_pull_eV_per_Å": 9.78, "at_a_rise_of_Å": 1.43, "as_F_comes_clear": {"angle_from_the_normal_deg": 45, "kinetic_energy_of_its_sideways_motion_eV": 1.52, "kinetic_energy_of_the_slab_eV": 3.77, "largest_move_of_an_atom_of_the_slab_Å": 2.07}}, "least_energy_of_a_particle_that_could_give_the_kick": {"about": "By the kinematics of one elastic head-on collision, from the r²SCAN threshold. They hold only for one direct hit from behind the atom, as by an electron that has crossed a thin foil, and aren't thresholds for a plasma's ions.", "an_ion_eV": {"He": 28.3, "Ne": 16.3, "Ar": 18.6, "Kr": 27.0, "Xe": 36.9}, "an_electron_keV": 126.0}, "tests_of_the_method": {"The frozen removal energy in r²SCAN on a shifted 2×2 mesh": {"eV": 7.39, "difference_eV": 0.01, "difference_%": 0.1}}, "structure": {"about": "In Å, with atoms counted from 0.", "cell": [[10.179, 0.0, 0.0], [0.0, 10.368, 0.0], [0.0, 0.0, 25.1]], "symbols": ["F", "F", "F", "F", "O", "O", "O", "O", "F", "F", "F", "F", "Hf", "Hf", "Hf", "Hf", "Hf", "Hf", "Hf", "Hf", "O", "O", "O", "O", "O", "O", "O", "O", "O", "O", "O", "O", "O", "O", "O", "O", "Hf", "Hf", "Hf", "Hf", "Hf", "Hf", "Hf", "Hf", "O", "O", "O", "O", "O", "O", "O", "O", "O", "O", "O", "O", "O", "O", "O", "O", "Hf", "Hf", "Hf", "Hf", "Hf", "Hf", "Hf", "Hf", "O", "O", "O", "O", "O", "O", "O", "O", "O", "O", "O", "O", "O", "Hf", "Hf", "Hf", "Hf", "Hf", "Hf", "Hf", "Hf", "F", "F", "F", "F", "F", "F", "F", "F", "O", "F", "F", "F", "F", "F", "F", "F", "F", "F", "F", "F", "F"], "positions": [[4.031, 1.17, 2.0], [4.032, 6.354, 2.0], [9.121, 1.17, 2.0], [9.121, 6.354, 2.0], [4.256, 8.927, 2.235], [9.346, 8.927, 2.235], [4.256, 3.742, 2.235], [9.346, 3.743, 2.235], [6.488, 6.151, 2.609], [6.487, 0.966, 2.609], [1.398, 0.966, 2.609], [1.398, 6.151, 2.609], [8.123, 10.096, 3.149], [8.124, 4.912, 3.149], [3.034, 10.096, 3.149], [3.034, 4.912, 3.149], [0.0, 7.572, 3.374], [0.001, 2.387, 3.374], [5.09, 7.572, 3.374], [5.09, 2.387, 3.374], [6.765, 3.53, 3.748], [1.676, 8.714, 3.748], [1.676, 3.53, 3.748], [6.765, 8.714, 3.748], [8.695, 6.424, 4.466], [3.606, 1.24, 4.466], [8.695, 1.24, 4.466], [3.606, 6.424, 4.466], [9.127, 9.082, 4.77], [4.037, 9.082, 4.77], [9.125, 3.886, 4.755], [4.036, 3.886, 4.755], [5.93, 6.821, 5.285], [5.919, 1.625, 5.287], [0.84, 6.821, 5.285], [0.83, 1.625, 5.287], [2.457, 2.77, 5.641], [2.452, 7.991, 5.666], [7.546, 2.77, 5.641], [7.542, 7.991, 5.666], [9.819, 5.396, 6.085], [9.81, 0.208, 6.127], [4.729, 5.396, 6.085], [4.721, 0.208, 6.127], [1.3, 4.235, 6.411], [6.39, 4.235, 6.411], [1.321, 9.48, 6.426], [6.41, 9.48, 6.426], [8.22, 6.505, 7.053], [8.245, 1.335, 7.064], [3.131, 6.505, 7.053], [3.155, 1.335, 7.064], [3.622, 3.843, 7.306], [3.622, 9.036, 7.335], [8.712, 3.843, 7.306], [8.711, 9.036, 7.335], [0.39, 0.908, 8.018], [5.479, 0.908, 8.018], [5.434, 6.003, 7.938], [0.345, 6.003, 7.938], [2.067, 4.977, 8.28], [2.071, 10.131, 8.353], [7.157, 4.977, 8.28], [7.161, 10.131, 8.353], [9.334, 7.516, 8.677], [9.369, 2.428, 8.633], [4.244, 7.516, 8.677], [4.28, 2.428, 8.633], [0.96, 8.482, 8.863], [0.957, 3.425, 9.052], [6.049, 8.482, 8.863], [6.047, 3.425, 9.052], [7.787, 6.439, 9.681], [2.853, 1.312, 9.665], [7.943, 1.312, 9.665], [3.258, 9.059, 9.919], [8.372, 3.948, 9.898], [3.283, 3.948, 9.898], [8.348, 9.059, 9.919], [10.193, 6.757, 10.476], [5.104, 6.757, 10.476], [6.64, 8.056, 10.826], [6.95, 2.825, 10.852], [1.55, 8.056, 10.826], [1.86, 2.825, 10.851], [4.026, 0.016, 11.521], [3.905, 5.499, 11.44], [9.115, 0.016, 11.521], [8.995, 5.499, 11.44], [0.469, 4.21, 11.493], [5.559, 4.21, 11.493], [7.638, 9.232, 12.309], [7.899, 3.906, 12.315], [2.549, 9.232, 12.309], [2.81, 3.906, 12.315], [-0.047, 8.657, 12.08], [5.042, 8.657, 12.081], [2.697, 6.439, 9.681], [4.865, 0.667, 13.076], [4.995, 1.904, 10.754], [11.026, -0.212, 10.541], [2.328, 6.655, 12.118], [7.418, 6.655, 12.118], [4.604, 5.943, 13.128], [7.615, 1.383, 12.122], [2.526, 1.383, 12.121], [-0.225, 0.667, 13.076], [5.937, -0.212, 10.541], [-0.094, 1.904, 10.754], [9.694, 5.943, 13.128]], "held_atoms": [0, 1, 2, 3, 4, 5, 6, 7, 8, 9, 10, 11, 12, 13, 14, 15, 16, 17, 18, 19, 20, 21, 22, 23, 24, 25, 26, 27], "kicked_atoms": [99], "direction_of_the_kick": [0, 0, 1], "moves_of_over_0.2_Å_by_the_end_of_the_trial_at_16.62_eV": {"O 70": [-0.11, 0.24, 0.21], "O 73": [0.28, 0.13, 0.19], "Hf 85": [-0.04, -0.13, 0.41], "F 93": [-0.46, 0.02, -0.16], "F 96": [-0.02, 0.06, -0.5], "F 98": [-1.05, -1.76, 0.33], "F 99": [0.92, 2.56, 4.84], "F 105": [0.02, -0.02, 0.22], "F 107": [-0.37, 1.05, 0.3]}}, "run_times": ["r²SCAN relaxation in VASP (110 atoms): 490 s on 32 vCPUs (AMD EPYC).", "single point in VASP (r²SCAN), 6 runs (109 to 110 atoms): 158 to 1,103 s each on 32 vCPUs (AMD EPYC, Intel Xeon).", "single points of a free atom or molecule in VASP, in several spin states (r²SCAN) (1 atoms): 45 s on 16 vCPUs (AMD EPYC).", "a leg of a r²SCAN trajectory in VASP, 8 runs (110 atoms): 2,241 to 5,820 s each on 32 vCPUs (AMD EPYC, Intel Xeon).", "single points in VASP (r²SCAN, r²SCAN+rVV10, PBEsol, RPBE), 2 runs (109 to 110 atoms): 216 to 265 s each on 32 vCPUs (AMD EPYC, Intel Xeon).", "single points of a free atom or molecule in VASP, in several spin states (r²SCAN, r²SCAN+rVV10, PBEsol, RPBE) (1 atoms): 59 s on 16 vCPUs (AMD EPYC).", "r²SCAN single point in VASP, with Bader's charges by critic2 (110 atoms): 183 s on 32 vCPUs (AMD EPYC).", "single points in VASP (r²SCAN, HSE06), 2 runs (109 to 110 atoms): 845 to 1,398 s each on 32 vCPUs (AMD EPYC, Intel Xeon).", "single points of a free atom or molecule in VASP, in several spin states (r²SCAN, HSE06) (1 atoms): 47 s on 16 vCPUs (AMD EPYC)."]}